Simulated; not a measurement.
{"formula": "Ba2Ag4BiAs3", "space_group": "P-4m2", "property": "band gap", "method": {"name": "HSE06, without phonons or spin–orbit coupling, but for the values that name the coupling", "program": "dft", "known_error": "In our tests HSE06 closed several narrow gaps, of up to 0.3 eV, and an optical one of 0.75 eV. A zero can also be false where the real crystal has a lower symmetry."}, "structure": {"cell": {"a": 4.609, "c": 11.471}, "sites": [["Ba", "2g", 0, 0.5, 0.2317], ["Ag", "1a", 0, 0, 0], ["Ag", "1b", 0.5, 0.5, 0], ["Ag", "2g", 0, 0.5, 0.6469], ["Bi", "1c", 0.5, 0.5, 0.5], ["As", "1d", 0, 0, 0.5], ["As", "2g", 0, 0.5, 0.8709]], "relaxed_in": "r²SCAN+rVV10", "starting_structure": "a calculated one from the Alexandria database"}, "values": {"band_gap_eV": 0.0, "band_gap_with_spin_orbit_eV": 0.0}, "ground_state": {"method": "r²SCAN+rVV10", "program": "dft", "energy_above_hull_meV_per_atom": 40, "band_gap_eV": 0.0, "band_gap_with_spin_orbit_eV": 0.0, "magnetic_order": "none"}, "notes_on_the_results": {"notes": ["When HSE06 is made self-consistent with spin–orbit coupling, there is still no gap."]}, "run_times": {"this_property": ["HSE06 single point with band energies (10 atoms, 64 k-points, bands at 6 k-points): 56 s on 16 vCPUs (Intel Xeon).", "r²SCAN+SOC single point with band energies (10 atoms, 100 k-points, with a search for the band edges over many further k-points): 22 s on 16 vCPUs (Intel Xeon).", "HSE06+SOC single point with band energies (10 atoms, 64 k-points, bands at 4 k-points): 3.7 min on 32 vCPUs (Intel Xeon).", "r²SCAN single point, 2 runs (10 atoms): 24 s (36 k-points) and 39 s (384 k-points) on 4 vCPUs (Intel Xeon).", "r²SCAN single point with band energies (10 atoms, 196 k-points, bands at 101 k-points): 22 s on 16 vCPUs (Intel Xeon).", "Together these used 2.5 vCPU-hours."]}}